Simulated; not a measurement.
{"formula": "Rh5IrZn4", "space_group": "P4/mmm", "property": "orbital make-up of the electronic states", "method": {"name": "r²SCAN, with Löwdin's projections of the states", "program": "our DFT code", "known_error": "In our tests on 61 crystals, our DFT code and VASP agreed within 0.05 eV on a centre and 1 point on a share nine times in ten, but another choice of orbitals often changes a share by 10 to 60% of itself, and typically moves a centre by 0.1 eV, or by 0.3 for an early metal's d and 0.7 for a metal's p."}, "notes": ["Our DFT code projects the states on free atoms' orbitals, made orthogonal by Löwdin's method, and our own script averages over energy, so counts and shares are approximate.", "A shell's centre is the mean energy of the middle 80% of its filled states, over all its element's atoms, and its marks are the means around their 10% and 90% points. Its count includes its share of the bonds, so a formally empty shell has one too.", "In our tests against measurement (in arXiv:1505.05245 and arXiv:2007.11150), r²SCAN put the d states of Zn and Cd 1.6 to 3.2 eV too high.", "Energies are from the Fermi level, and states are counted down to −12 eV, or −17 for Zn 3d. A shell may have gaps between its marks, so its centre is a mean and needn't be a level. Weight in a distant band can pull a mark far out, and the centre too.", "Densities of states are of both spins, and are converged to about 5%, except beside narrow peaks and in dips. Those at the Fermi level are averaged over about 0.1 eV, so beside a steep edge they take in its tail.", "The rest of the states lies in shells that aren't named, such as most elements' outer s, or in no orbital, as between the atoms. Most metals' empty p shells aren't projected on, so their neighbours' counts and shares take in part of that weight.", "These states are calculated without spin–orbit coupling, which would split Ir 5d."], "structure": {"cell": {"a": 2.889, "c": 16.083}, "sites": [["Rh", "1a", 0, 0, 0], ["Rh", "2g", 0, 0, 0.1931], ["Rh", "2g", 0, 0, 0.3909], ["Ir", "1d", 0.5, 0.5, 0.5], ["Zn", "2h", 0.5, 0.5, 0.0966], ["Zn", "2h", 0.5, 0.5, 0.2895]], "relaxed_in": "r²SCAN", "starting_structure": "a calculated one from the Alexandria database"}, "values": {"filled_shells": {"Rh 4d": {"electrons_per_atom": 8.6, "centre_eV": -2.34, "lower_mark_eV": -5.3, "upper_mark_eV": -0.6}, "Ir 5d": {"electrons_per_atom": 7.8, "centre_eV": -3.45, "lower_mark_eV": -5.7, "upper_mark_eV": -0.6}, "Zn 3d": {"electrons_per_atom": 10.0, "centre_eV": -6.92, "lower_mark_eV": -7.4, "upper_mark_eV": -5.9}}, "states_at_the_fermi_level_per_eV_per_atom": 0.54, "mean_states_per_eV_per_atom_in_ranges_from_the_fermi_level": {"−1.5 to 0 eV": 1.16, "−0.3 to 0 eV": 0.73, "0 to 0.3 eV": 0.66, "0 to 1.5 eV": 0.47}, "shares_at_the_fermi_level_percent": {"Rh 4d": 66, "Ir 5d": 20, "Zn 3d": 1, "the rest": 13}, "states_at_the_fermi_level_per_eV_per_atom_of_its_element": {"Rh 4d": 0.72, "Ir 5d": 1.07, "Zn 3d": 0.018}}, "ground_state": {"method": "r²SCAN", "program": "our DFT code", "energy_above_hull_meV_per_atom": 53, "magnetic_order": "none"}, "notes_on_the_results": {"notes": ["Within 1.5 eV of the Fermi level the density of states, per eV and atom and averaged over about 0.1 eV, is highest (1.51) at −0.55 eV. Within 1.5 eV of the Fermi level it is lowest (0.24) at +1.15 eV."]}, "run_times": {"this_property": ["Our DFT code, r²SCAN single point with density of states (10 atoms, 432 k-points, 2,116-point k-mesh for the density of states): 20 s on 16 vCPUs (AMD EPYC)."]}}